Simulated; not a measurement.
{"formula": "Ta2NbMoS8", "space_group": "Pmm2", "property": "magnetic moments under pressure", "method": {"name": "r²SCAN+rVV10, from cells of slightly less and more volume with the shape and atoms relaxed, at 0 K", "program": "dft", "known_error": "In our tests of r²SCAN on three strongly magnetic metals, the net moment's fall with pressure was within 12% of the measured one in two of them, but three times too small in YFe₂, and in 29 crystals whose d ln m/d ln V was 1 or more, another meta-GGA found no magnetic order in half, and typically differed by a factor of two in the rest."}, "notes": ["Its molecules, chains or layers are only weakly bound to one another, so the modulus, and any slope per GPa, is rough.", "The values leave out spin–orbit coupling.", "The remaining notes are on the crystal's structure and ground state.", "r²SCAN+rVV10 can give a metal moments that are too large, or that the real one lacks, and can choose the wrong order."], "structure": {"cell": {"a": 3.296, "b": 12.331, "c": 5.713}, "sites": [["Ta", "1a", 0, 0, 0], ["Ta", "1b", 0, 0.5, 0.3325], ["Nb", "1c", 0.5, 0, 0.4964], ["Mo", "1d", 0.5, 0.5, 0.8268], ["S", "2g", 0, 0.128, 0.3282], ["S", "2g", 0, 0.3769, 0.9917], ["S", "2h", 0.5, 0.1266, 0.8318], ["S", "2h", 0.5, 0.3748, 0.4986]], "relaxed_in": "r²SCAN+rVV10", "starting_structure": "a calculated one, made by putting other elements into a structure from the Materials Project or the Crystallography Open Database and relaxing it with the learned potential PET-OMat"}, "values": {"log_moment_slope_with_log_volume": 0.5, "hydrostatic_bulk_modulus_GPa": 39.9}, "ground_state": {"method": "r²SCAN+rVV10", "program": "dft", "energy_above_hull_meV_per_atom": 9, "magnetic_order": "antiferromagnetic"}, "notes_on_the_results": {"notes": ["With 2% less and more volume (steps of 0.02 in ln V), and the shape and atoms relaxed, in the same magnetic order, the pressure changes by +0.90 and −0.70 GPa, which is a bulk modulus of 39.9 GPa. Each 1% of volume changes a by 0.12%, b by 0.76% and c by 0.12%.", "The integral of the spin density's size, which is 0.13 μB per atom, changes by −1.26% when squeezed and by +0.74% when stretched, so d ln m/d ln V is 0.50."]}, "run_times": {"this_property": ["r²SCAN+rVV10 relaxation in a fixed cell, 6 runs (24 atoms, 198 k-points, spin-polarised): from 73 s (3 steps) to 2.3 min (6 steps) on 16 vCPUs, summing to 11 min."]}}